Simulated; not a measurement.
{"formula": "BaMgO2", "space_group": "P4/nmm", "property": "point defect", "of": {"defect": "O vacancy", "site": ["O", "2a", 0.75, 0.25, 0]}, "method": {"name": "HSE06 supercell at one k-point, with the atoms held where r²SCAN left them after a search in PBEsol, and corrected for its size", "program": "VASP 6.6.1, with our DFT code for the band gap and the permittivities, and pydefect 0.10.1 for the correction", "known_error": "Seven anion vacancies' levels were 0.5 eV from measured ones on average."}, "notes": ["The remaining notes are on the crystal's structure and ground state.", "The gap in r²SCAN is typically 20 to 30% too narrow, by our tests."], "caution": "Some of these results are doubtful; see the notes after them.", "structure": {"origin_choice": 2, "cell": {"a": 3.935, "c": 7.799}, "sites": [["Ba", "2c", 0.25, 0.25, 0.3227], ["Mg", "2c", 0.25, 0.25, 0.921], ["O", "2a", 0.75, 0.25, 0], ["O", "2c", 0.25, 0.25, 0.6609]], "relaxed_in": "r²SCAN", "starting_structure": "a calculated one from the Alexandria database"}, "values": {"host_band_gap_eV": 4.19, "stable_charges": [2, 1, 0], "further_charges_may_be_stable": true, "transition_levels": [{"charges": "+2/+1", "above_valence_band_eV": 2.91, "below_conduction_band_eV": 1.27}, {"charges": "+1/0", "above_valence_band_eV": 3.52, "below_conduction_band_eV": 0.66}]}, "ground_state": {"method": "r²SCAN", "program": "our DFT code", "energy_above_hull_meV_per_atom": 35, "magnetic_order": "none"}, "notes_on_the_results": {"notes": ["Charges from +2 to 0 were calculated, in a supercell of 64 atoms whose images lie 11.1 Å apart. There, at one mean-value k-point, away from Γ, VASP relaxed seven defect structures with PBEsol, and then, with r²SCAN, the best at each charge that the defect held. A relaxation stops, often at its first step in the second functional, once it is predicted to gain under 4 meV more in the first or 8 meV in the second, and that gain is counted. One that runs out of steps may have up to 50 meV left. The size correction (after Kumagai and Oba) uses a static permittivity of 19.3 to 19.4 by axis. Of two sites it is on the one that is lowest at a charge of +2, by 0.59 eV in PBEsol. Its other charges were started only there, and on another site its levels may differ.", "VASP then ran HSE06 on three of the defect's structures and on the perfect cell, with the atoms held. Those are the states that were stable in r²SCAN or might become so, and the hybrid hasn't tested any other charge. The valence-band top is the perfect cell's highest level, moved by r²SCAN's step from its k-point to the true top, and the gap of 4.2 eV is HSE06's by our DFT code.", "As the Fermi level rises through the gap, the defect's charge goes from +2 to +1, then 0. (+2/+1) lies 2.91 eV above the valence-band top and 1.27 eV below the conduction-band bottom. (+1/0) lies 3.52 eV above the valence-band top and 0.66 eV below the conduction-band bottom. No negative state was found to be stable in the gap.", "Counting from the valence-band top, the study from r²SCAN's energies, in the same gap, has (+2/+1) at 2.92 eV; (+1/0) at 3.60 eV.", "At a charge of +2, its 4 nearest Mg (at first 2.06 Å away) move about 0.25 Å outwards. At a charge of +1, with one unpaired electron and 66% of the atoms' spin on four O and four Ba, its 4 nearest Mg (at first 2.06 Å away) move about 0.15 Å outwards. At a charge of 0, its 4 nearest Mg (at first 2.06 Å away) move about 0.05 Å outwards.", "No run was made at a negative charge, since the search stops where PBEsol shows no level of the defect's own for more electrons, so such a state isn't ruled out.", "HSE06 often makes so wide a gap too narrow, by a few tenths of an eV or, in the widest, by over 2 eV, so levels may lie further from one edge or both than is given, and one just inside the true gap may be missed."]}, "run_times": {"this_property": ["Our DFT code, r²SCAN single point (8 atoms, 64 k-points): 3 s on 4 vCPUs (AMD EPYC).", "Our DFT code, HSE06 single point with band energies (8 atoms, 75 k-points, bands at 3 k-points): 34 s on 16 vCPUs (Intel Xeon).", "Our DFT code, r²SCAN single point with band energies (8 atoms, 144 k-points, bands at 4 k-points): 4 s on 4 vCPUs (AMD EPYC).", "Our DFT code, r²SCAN DFPT Γ-point phonons, permittivity and Born charges with their ground state (8 atoms, 64 k-points, further k-points of its own for the field's response): 36 s on 4 vCPUs (AMD EPYC).", "pydefect, finite-size charge corrections, 9 runs: 2 to 3 s each on 4 vCPUs, summing to 21 s.", "Its runs, timed or not, include those on the perfect crystal, and the semilocal search for the defect's structures."]}}